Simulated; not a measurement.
{"formula": "Ca13Al14", "space_group": "C2/m", "property": "surface energy and work function", "of": {"face": "(1 0 -1)", "termination": "2 Ca, with Ca at 0.19 Å beneath it as cut"}, "method": {"name": "r²SCAN on a slab", "program": "dft", "known_error": "In our r²SCAN tests, work functions were 0.2 eV too low on average and up to 0.7 (37 faces of 16 crystals), and five elements' mean surface energies within 21% of measurement; compounds' are untested."}, "notes": ["The surface stress is rough: in our test on one face of a metal, it went from 0.8 to 1.9 N/m with the mesh and the thickness.", "The cut breaks 25.1 Ca–Al (3.23 to 3.85 Å), 11.9 Ca–Ca (3.54 to 3.99 Å) and 1.3 Al–Al (2.82 Å) bonds per nm², for the two new faces together.", "The slab is bare and stoichiometric. A learned potential (PET-OMat) chose its cut and starting positions, from which r²SCAN relaxed it. A reconstruction may have been missed, and no other thickness was tried."], "values": {"surface_energy_J_per_m2": 0.75, "work_function_eV": 2.71, "tensile_surface_stress_averaged_over_directions_N_per_m": 0.3, "outer_atoms_move_out_from_slab_middle_A": {"Ca": -0.34}}, "structure": {"cell": {"a": 15.452, "b": 9.81, "c": 9.684, "beta": 108.31}, "sites": [["Ca", "2a", 0, 0, 0], ["Ca", "4i", 0.1957, 0, 0.5844], ["Ca", "4i", 0.4963, 0, 0.297], ["Ca", "8j", 0.1381, 0.2182, 0.2736], ["Ca", "8j", 0.1462, 0.2026, 0.8664], ["Al", "4g", 0, 0.3549, 0], ["Al", "4h", 0, 0.2254, 0.5], ["Al", "4i", 0.0018, 0, 0.6568], ["Al", "4i", 0.2598, 0, 0.1566], ["Al", "4i", 0.3406, 0, 0.9327], ["Al", "8j", 0.1579, 0.3657, 0.5832]], "relaxed_in": "r²SCAN", "starting_structure": "a calculated one from the Materials Project", "slab": {"atoms": 81, "thickness_A": 13.8, "surface_cell": {"a": 9.81, "b": 15.44, "gamma": 90.0}}}, "ground_state": {"method": "r²SCAN", "program": "dft", "energy_above_hull_meV_per_atom": 2, "magnetic_order": "none"}, "run_times": {"this_property": ["The learned potential PET-OMat, first guess at the structure, which DFT may not use (27 atoms): 9 s on 4 vCPUs (Intel Xeon).", "The learned potential PET-OMat, screening and relaxations of candidate slabs, 3 runs (at most 112 atoms): from 2.0 min (1 face) to 6.8 min (12 faces) on 16 vCPUs, summing to 11 min.", "r²SCAN relaxation in a fixed cell (81 atoms, 12 k-points, cell with vacuum, 5 steps): 6 s on one H100 GPU.", "r²SCAN relaxation in a fixed cell, 4 runs (cell with vacuum, 5 steps): from 42 s (54 atoms, 16 k-points) to 4.8 min (108 atoms, 8 k-points) on 16 vCPUs, summing to 11 min.", "r²SCAN single point, 9 runs: from 38 s (54 atoms, 36 k-points, cell with vacuum) to 5.9 min (108 atoms, 24 k-points, cell with vacuum) on 16 vCPUs, summing to 17 min.", "r²SCAN single point (27 atoms, 288 k-points): 73 s on 4 vCPUs (AMD EPYC 9R45).", "Together these used 10 vCPU-hours and 6 s of an H100.", "These runs were for 5 cuts of its faces together."]}}